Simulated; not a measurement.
{"formula": "Sr2Ga7Sn", "space_group": "P-4m2", "property": "Mössbauer parameters", "of": {"nucleus": "119Sn"}, "method": {"name": "r²SCAN", "program": "dft", "known_error": "In our tests its isomer shifts missed 27 measured ones by 0.12 mm/s on average, and its splittings were typically a quarter off, and too large for tin(II)."}, "notes": ["The parameters are for atoms at rest. Velocities are for the γ ray of 23.87 keV. The splitting has the sign of eQVzz, for the excited level's tabulated quadrupole moment Q of −132 mb (Stone, IAEA, INDC(NDS)-0833, 2021).", "The isomer shift is against CaSnO₃ or SnO₂, from the density at the nucleus by a straight line that is fitted to the measured shifts of 27 sites. How well it ranks similar crystals hasn't been tested.", "Spin–orbit coupling is left out, which can move the gradients at and beside Sn. In our tests it moved some heavy elements' by next to nothing, and Bi's in Bi₂Se₃ by over half.", "The remaining notes are on the crystal's structure and ground state.", "r²SCAN puts grey tin, the reference for Sn, about 0.1 eV per atom too far below white tin, the metal (against the real difference in Mehl et al., arXiv:2010.07168). So a metal's formation energy can be about 0.1 eV too high for each Sn atom, as our fit to measured intermetallics also finds, with a wide scatter. That changes its energy above the hull only where elemental Sn is a competing phase."], "structure": {"cell": {"a": 4.577, "c": 10.643}, "sites": [["Sr", "2g", 0, 0.5, 0.2388], ["Ga", "1a", 0, 0, 0], ["Ga", "1b", 0.5, 0.5, 0], ["Ga", "1c", 0.5, 0.5, 0.5], ["Ga", "2g", 0, 0.5, 0.6412], ["Ga", "2g", 0, 0.5, 0.8759], ["Sn", "1d", 0, 0, 0.5]], "relaxed_in": "r²SCAN", "starting_structure": "a calculated one from the Alexandria database"}, "values": {"sites": {"Sn": {"isomer_shift_mm_per_s": 2.19, "quadrupole_splitting_mm_per_s": 1.05, "Vzz_1e21_V_per_m2": -12.7, "asymmetry": 0, "Vzz_axis": "along c"}}}, "ground_state": {"method": "r²SCAN", "program": "dft", "energy_above_hull_meV_per_atom": 39, "magnetic_order": "none"}, "notes_on_the_results": {"notes": ["By Löwdin's projections, Sn's valence shell holds 1.26 s and 2.47 p electrons, of which the p orbital along the axis of Vzz holds 0.94 electrons, and the two across it 0.77 each on average. These counts move charge from anions to cations, so they compare only between sites with like neighbours, and to about 0.03 electron. In our tests an imbalance of under 0.2 electron followed the gradient poorly. In a few test crystals an s electron was worth about +3.6 mm/s of shift, and a p electron −0.4."]}, "run_times": {"this_property": ["r²SCAN single point with electric field gradients (10 atoms, 1,800 k-points): 33 s on 16 vCPUs (AMD EPYC).", "r²SCAN single point with electric field gradients (10 atoms, 784 k-points): 46 s on 4 vCPUs (AMD EPYC).", "r²SCAN single point (10 atoms, 384 k-points): 34 s on 4 vCPUs (AMD EPYC).", "Together these used 14 vCPU-minutes."]}}